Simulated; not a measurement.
{"formula": "MgAl1.5Rh0.5O4", "space_group": "Fd-3m", "property": "random alloy", "of": {"alloy": "Mg(Al1-xRhx)2O4", "x": 0.25}, "method": {"name": "r²SCAN on a special quasirandom cell of 112 atoms, at 0 K and without the entropy of mixing; the gap is HSE06's without spin–orbit coupling, self-consistent on one k-point, plus what a dense mesh adds in the end members, and with degenerate band edges averaged", "program": "The DFT code, and icet 4.0 for the arrangement"}, "notes": ["The distances are means over each shared site's 6 nearest atoms.", "The formation energy is relative to hcp Mg, fcc Al, fcc Rh and O₂ molecules.", "Our list of phases has no other structure of this formula, so none was compared.", "Coordinates of k are in the reciprocal axes of the conventional cell."], "structure": {"origin_choice": 2, "cell": {"a": 8.2}, "sites": [["Mg", "8a", 0.125, 0.125, 0.125], [{"Al": 0.75, "Rh": 0.25}, "16d", 0.5, 0.5, 0.5], ["O", "32e", 0.2628, 0.2628, 0.2628]], "relaxed_in": "r²SCAN", "starting_structure": "one between the relaxed MgAl2O4 and MgRh2O4, both begun in the structure of MgAl2O4, which is a measured one from the Crystallography Open Database"}, "values": {"band_gap_eV": 4.16, "band_gap_with_spin_orbit_eV": 4.15, "gap_type": null, "bowing_at_this_x_eV": null, "end_members_gaps_in_this_structure_eV": {"MgAl2O4": 7.18, "MgRh2O4": 3.1}, "mixing_energy_meV_per_atom": -4.1, "interaction_parameter_eV_per_shared_site": -0.077, "formation_energy_eV_per_atom": -2.819, "density_g_per_cm3": 4.34, "volume_Å3_per_atom": 9.85, "volume_above_vegards_law_percent": 0.0, "mean_nearest_neighbour_distances_Å": {"Al–O": 1.92, "Rh–O": 2.04}}, "ground_state": {"method": "r²SCAN", "program": "dft", "energy_above_hull_meV_per_atom": 0}, "notes_on_the_results": {"notes": ["The valence top has only 15% of its weight near k = (0.24, 0.24, 0.05) and the conduction bottom has only 3% of its weight near k = (0.24, 0.24, 0.05), unlike an end member's, so the gap counts as neither direct nor indirect. It may be narrower in a larger cell.", "The bowing has no value, since a band edge is unlike the end members'. Taken as they stand, the gaps would give 15.24 eV.", "That figure is of the gap near k = (0.24, 0.24, 0.05), which is 7.80 eV in MgAl2O4 and 4.66 in MgRh2O4.", "The structure is the supercell's average, in MgAl2O4's symmetry, and the atoms lie up to 0.18 Å from its sites. A learned potential took the relaxation's first steps, and DFT finished it."], "on_the_method": {"known_error": "In our tests on 13 compounds of Ru, Rh or Os without moments, to which it gave under 2.3 eV, HSE06's gap was always wider than the measured one, by 0.35 eV on average."}}, "run_times": {"this_property": ["r²SCAN single point, 6 runs (14 atoms): from 4 s (4×4×4 k-mesh) to 8 s (4×4×4 k-mesh, spin-polarised) on 4 vCPUs, summing to 34 s.", "r²SCAN relaxation, 2 runs (14 atoms, 4×4×4 k-mesh, 5 steps): 6 to 7 s each on 4 vCPUs.", "r²SCAN relaxation (112 atoms, 2×2×2 k-mesh, 4 steps): 41 s on 16 vCPUs (AMD EPYC).", "r²SCAN single point with band energies, 7 runs (14 atoms): from 3 s (4×4×4 k-mesh, bands at 9 k-points) to 7 s (4×4×4 k-mesh, bands at 33 k-points) on 4 vCPUs, summing to 33 s.", "r²SCAN single point with band energies (112 atoms, 1 k-point, bands at 14 k-points): 43 s on 16 vCPUs (AMD EPYC).", "The learned potential PET-MAD, first guess at the structure, which DFT may not use (14 atoms): 13 s on 4 vCPUs (AMD EPYC).", "The learned potential PET-MAD, relaxations of the shaken end members, with the choice of their supercell (112 atoms): 45 s on 4 vCPUs (AMD EPYC).", "HSE06 single point with band energies, 4 runs (14 atoms, bands at 3 k-points): from 8 s (4×4×4 k-mesh) to 18 s (2×2×2 k-mesh) on 16 vCPUs (AMD EPYC), summing to 53 s.", "icet and the learned potential PET-MAD, search for a special quasirandom structure, and its relaxation to start DFT from (112 atoms): 41 s on 4 vCPUs (AMD EPYC).", "r²SCAN+SOC single point with band energies, 2 runs (14 atoms, 2×2×2 k-mesh, bands at 3 k-points): 5 to 11 s each on 4 vCPUs (AMD EPYC).", "r²SCAN+SOC single point with band energies (112 atoms, 1 k-point, bands at 1 k-point): 53 s on 16 vCPUs (AMD EPYC).", "HSE06 single point with unfolded bands (112 atoms, 1 k-point, bands at 3 k-points): 6.7 min on 16 vCPUs (AMD EPYC).", "Together these used 2.9 vCPU-hours.", "Its runs, timed or not, include those on its pure end members."]}}